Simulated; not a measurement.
{"formula": "Sc2GeTe4", "space_group": "C2/m", "property": "quasiparticle band gap", "method": {"name": "G₀W₀ from r²SCAN, without phonons or spin–orbit coupling, but for the values that name the coupling", "program": "dft", "known_error": "In our tests on 16 semiconductors with heavy atoms, none an oxide, G₀W₀ from r²SCAN missed the measured band gap by 0.2 eV on average without spin–orbit coupling, and by 0.13 with it."}, "notes": ["For the gap with spin–orbit coupling, each band edge is moved as the coupling moves it in r²SCAN.", "The DFT code gives the quasiparticle levels, and our own scripts extrapolate them in plane waves and k-points and interpolate them onto a denser mesh of k-points.", "Coordinates of k are in the reciprocal axes of the conventional cell."], "values": {"band_gap_eV": 0.99, "gap_type": "indirect", "valence_top_at": "zone-boundary point k = (1, 0, 0)", "conduction_bottom_at": "zone-boundary point k = (0.5, 0.5, −0.5)", "least_direct_gap_eV": 1.4, "least_direct_gap_at": "near k = (0.87, 0, −0.34)", "numerical_error_eV": 0.05, "quasiparticle_weight_at_valence_top": 0.76, "quasiparticle_weight_at_conduction_bottom": 0.73, "gap_between_the_same_states_in_r²SCAN_eV": 0.48, "gap_between_the_same_states_with_bare_exchange_eV": 5.6, "band_gap_with_spin_orbit_eV": 0.86, "least_direct_gap_with_spin_orbit_eV": 1.27}, "structure": {"cell": {"a": 15.418, "b": 4.139, "c": 7.21, "beta": 116.27}, "sites": [["Sc", "4i", 0.2596, 0, 0.2782], ["Ge", "2a", 0, 0, 0], ["Te", "4i", 0.1211, 0, 0.4554], ["Te", "4i", 0.3653, 0, 0.0242]], "relaxed_in": "r²SCAN+rVV10", "starting_structure": "a calculated one from the Alexandria database"}, "ground_state": {"method": "r²SCAN+rVV10", "program": "dft", "energy_above_hull_meV_per_atom": 52, "band_gap_eV": 0.46, "band_gap_with_spin_orbit_eV": 0.34, "magnetic_order": "none"}, "notes_on_the_results": {"notes": ["G₀W₀ starts from r²SCAN without rVV10, whose gap on this structure is 0.47 eV.", "On 72 k-points, with the screening and the empty bands cut off at 100 eV, G₀W₀'s gap is an unconverged 0.94 eV. Extrapolating the mesh, from 36 and 72 points, changes that by 0.00 eV. Extrapolating the basis, by runs with harder PAW files and cutoffs of up to 260 eV on a coarser mesh, and by a remainder that is fitted to higher cutoffs in small cells, changes it by +0.05 eV. The numerical error is about ±0.05 eV, mostly from the basis."]}, "run_times": {"this_property": ["G₀W₀@r²SCAN quasiparticle energies with their ground state, 3 runs (7 atoms): from 14 s (36 k-points, 518 bands, 100 eV screening cutoff) to 40 s (72 k-points, 518 bands, 100 eV screening cutoff) on 16 vCPUs (AMD EPYC), summing to 93 s.", "G₀W₀@r²SCAN quasiparticle energies with their ground state, 3 runs (7 atoms, 4 k-points): from 15 s (518 bands, 100 eV screening cutoff) to 59 s (1,043 bands, 165 eV screening cutoff) on 4 vCPUs (AMD EPYC), summing to 1.8 min.", "r²SCAN+rVV10 single point with band energies, 2 runs (7 atoms, 135 k-points): 8 s (bands at 27 k-points) and 10 s (bands at 1 k-point) on 4 vCPUs.", "r²SCAN single point, 2 runs (7 atoms): 8 s (48 k-points) and 14 s (200 k-points) on 4 vCPUs.", "r²SCAN single point with band energies, 3 runs (7 atoms, 135 k-points): from 15 s (bands at 205 k-points) to 39 s (bands at 52 k-points) on 4 vCPUs, summing to 74 s.", "r²SCAN+SOC single point with band energies (7 atoms, 80 k-points, with a search for the band edges over many further k-points): 23 s on 16 vCPUs (Intel Xeon Platinum 8375C).", "r²SCAN single point with band energies (7 atoms, 135 k-points, bands at 1 k-point): 12 s on 4 vCPUs (Intel Xeon Platinum 8488C).", "Together these used 47 vCPU-minutes."]}}